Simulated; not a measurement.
{"formula": "CsDyZnTe3", "space_group": "Cmcm", "property": "relaxed structure and ground state", "method": {"name": "revPBE", "program": "our DFT code", "in_general": "The crystal is relaxed with density functional theory in our DFT code, a plane-wave PAW code, using revPBE, a GGA functional, with spin. DFT starts from a learned potential's guess (PET-MAD or PET-OMat) where that lies near the starting structure, and from the starting structure too where the guess goes far. A few collinear magnetic orders are tried wherever a moment survives, and the relaxation keeps the starting symmetry unless such an order lowers it. All this is at 0 K, for perfectly ordered crystals, without zero-point energy, spin–orbit coupling, a Hubbard U or long-range dispersion forces.", "caveats": ["Holding 4f in the core can leave false steps in formation energy against La and Lu, which keep it in the valence. We haven't measured them in revPBE. A frozen 4f shell overstates the lanthanides' contraction. In our r²SCAN tests against measured cells, insulators' volumes were typically 2% too large with Pr or Nd and 1 to 2% too small with Dy to Tm, against 0.5% too large with Y, La or Lu.", "Spin–orbit coupling, which is left out, may narrow this gap. In our tests on 257 tellurides, pooled over methods from PBE and r²SCAN to hybrids and G₀W₀, it took 0.2 eV off the gap in the median, and up to 0.6.", "Our PAW files hold the 4f electrons of Dy in the core, as those of a trivalent ion, so its 4f moments and levels are left out unless a method treats that shell by name."]}, "notes": ["Dy is calculated as trivalent, with its 4f electrons held in the core, so their moment and levels are left out. Its PAW file is pslibrary's, regenerated by Quantum ESPRESSO 7.5's atomic code with an added f projector that was set by agreement with VASP.", "Holding 4f in the core can leave false steps in formation energy against La and Lu, which keep it in the valence. We haven't measured them in revPBE. A frozen 4f shell overstates the lanthanides' contraction. In our r²SCAN tests against measured cells, insulators' volumes were typically 2% too large with Pr or Nd and 1 to 2% too small with Dy to Tm, against 0.5% too large with Y, La or Lu."], "structure": {"cell": {"a": 4.494, "b": 17.832, "c": 11.88}, "sites": [["Cs", "4c", 0, 0.2506, 0.25], ["Dy", "4a", 0, 0, 0], ["Zn", "4c", 0, 0.5337, 0.25], ["Te", "4c", 0, 0.9406, 0.25], ["Te", "8f", 0, 0.3855, 0.5602]], "relaxed_in": "revPBE", "starting_structure": "a measured one from the Crystallography Open Database", "before_relaxation": {"space_group": "Cmcm", "cell": {"a": 4.384, "b": 16.709, "c": 11.619}, "sites": [["Cs", "4c", 0, 0.2558, 0.25], ["Dy", "4a", 0, 0, 0], ["Zn", "4c", 0, 0.5395, 0.25], ["Te", "4c", 0, 0.9411, 0.25], ["Te", "8f", 0, 0.3773, 0.5566]]}}, "values": {"volume_Å3_per_atom": 39.67, "density_g_per_cm3": 5.19, "formation_energy_eV_per_atom": -1.124, "band_gap_eV": 1.51, "least_direct_gap_eV": 1.51, "magnetic_order_without_4f_moments": "none"}, "measured": ["Measured at 153 K: a = 4.384 Å, b = 16.709 Å and c = 11.619 Å (Yao et al., Inorganic Chemistry, 2004; COD 4312033). The relaxed volume is 11.9% larger. In the measured cell, the relaxed fractional coordinates put every atom within 0.15 Å of its measured place."], "notes_on_the_results": {"notes": ["Relaxed CsDyZnTe₃: space group Cmcm, 12 atoms in the primitive cell, 39.67 Å³ per atom, 5.19 g/cm³", "Neighbours: Cs has 8 Te (4 at 4.00, 2 at 4.07 and 2 at 4.40 Å). Dy has 6 Te (4 at 3.12 and 2 at 3.15 Å) [DyTe₆ octahedron]. Zn has 4 Te (2 at 2.68 and 2 at 2.79 Å) [ZnTe₄ tetrahedron, angles 107 to 115°]. Te1 has 2 Zn at 2.79 Å (107° apart), 2 Dy at 3.15 Å and 2 Cs at 4.07 Å. Te2 has 1 Zn at 2.68 Å, 2 Dy at 3.12 Å and 3 Cs (2 at 4.00 and 1 at 4.40 Å). The shortest Dy–Zn distance is 3.77 Å.", "Formation energy: −1.124 eV per atom, from bcc Cs (space group Im-3m), hcp Dy (space group P6_3/mmc), hcp Zn (space group P6_3/mmc) and trigonal Te (space group P3_121).", "Magnetism: no moments survive from a start with parallel spins. Dy's 4f moment is left out, since its 4f electrons are held in the core.", "Band gap (revPBE): 1.51 eV, direct, at Γ. Spin–orbit coupling, which is left out, may narrow this gap. In our tests on 257 tellurides, pooled over methods from PBE and r²SCAN to hybrids and G₀W₀, it took 0.2 eV off the gap in the median, and up to 0.6."]}, "run_times": {"this_calculation": ["Our DFT code, revPBE single point (12 atoms, 24 k-points, spin-polarised): 51 s on 4 vCPUs (Intel Xeon).", "Our DFT code, revPBE relaxation (12 atoms, 24 k-points, 9 steps): 2.7 min on 4 vCPUs (Intel Xeon).", "Our DFT code, revPBE relaxation (12 atoms, 120 k-points, 3 steps): 16 s on 16 vCPUs (AMD EPYC).", "Our DFT code, revPBE single point with band energies, 2 runs (12 atoms, 24 k-points): 20 s (bands at 4 k-points) and 46 s (bands at 48 k-points) on 4 vCPUs (Intel Xeon).", "Together these used 23 vCPU-minutes."]}}